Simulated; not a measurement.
{"formula": "V4Cr2Ga", "space_group": "R-3m", "property": "plasma frequency and Fermi velocity", "method": {"name": "r²SCAN", "program": "The DFT code and BoltzTraP2 26.3.1", "known_error": "In our tests on 28 metals, its plasma frequencies missed the measured ones by 13% in the median and were mostly too high, most of all in the magnets Fe and FeSn, at 1.7 and 2.6 times the measured."}, "notes": ["BoltzTraP2 interpolated the bands from 564 irreducible k-points. The sums over the Fermi surface are at 300 K, without spin–orbit coupling. The plasma frequency is Drude's, unscreened. All electrons are taken to have one mean free path λ, which isn't calculated. Correlations that make electrons heavier are left out.", "These are the figures of the magnetic order that is given, and can change much with that order.", "The remaining notes are on the crystal's structure and ground state.", "r²SCAN puts the magnetic metals Cr, Fe and Co too low in energy beside many of their compounds, so one that has been made can seem unstable, most of all where that element is among its competing phases.", "r²SCAN can give a metal moments that are too large, or that the real one lacks, and can choose the wrong order."], "values": {"plasma_frequency_eV": 1.98, "rms_fermi_velocity_1e5_m_per_s": 1.19, "resistivity_times_mean_free_path_1e-16_ohm_m2": 17.0, "lowest_plasma_frequency_eV": 1.75, "highest_plasma_frequency_eV": 2.36, "resistivity_times_mean_free_path_along_best_axis_1e-16_ohm_m2": 12.5, "resistivity_times_mean_free_path_along_worst_axis_1e-16_ohm_m2": 20.8}, "structure": {"cell": {"a": 4.262, "c": 18.062}, "sites": [["V", "6c", 0, 0, 0.2844], ["V", "6c", 0, 0, 0.4262], ["Cr", "6c", 0, 0, 0.1449], ["Ga", "3a", 0, 0, 0]], "relaxed_in": "r²SCAN", "starting_structure": "a calculated one from the Alexandria database"}, "ground_state": {"method": "r²SCAN", "program": "dft", "energy_above_hull_meV_per_atom": 127, "magnetic_order": "antiferromagnetic"}, "notes_on_the_results": {"notes": ["The plasma frequency is 1.75 eV in the ab plane and 2.36 along c, with a root mean square of 1.98. On their own k-mesh, these sums have 1.44 states per eV and atom at the Fermi level.", "The resistivity times λ is 20.8 × 10⁻¹⁶ Ω m² in the ab plane and 12.5 along c, with a harmonic mean of 17.0."]}, "run_times": {"this_property": ["r²SCAN single point with band energies, 5 runs (7 atoms, 1,323 k-points, spin-polarised): from 28 s (bands at 98 k-points) to 95 s (bands at 564 k-points) on 16 vCPUs (Intel Xeon), summing to 4.1 min.", "BoltzTraP2, band interpolation and Boltzmann transport, 3 runs (7 atoms, 10 bands): from 7 s (98 irreducible k-points) to 11 s (564 irreducible k-points) on 4 vCPUs (AMD EPYC), summing to 26 s.", "Together these used 67 vCPU-minutes."]}}